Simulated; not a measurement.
{"formula": "(NH4)2In2B2P4O16(OH)2", "space_group": "P-1", "property": "dielectric response", "method": {"name": "r²SCAN perturbation theory, at 0 K", "program": "dft"}, "notes": ["Harmonic stretches of bonds to H lie several per cent above the real ones.", "Any group that turns in the real crystal, and would add to the static permittivity, is held here in one orientation.", "The indices and the reflectance, at normal incidence, hold well below the gap and above the vibrations, and the polarisability is by Clausius and Mossotti's relation. A single permittivity is a mean over directions, and the single index and the reflectance follow from the mean electronic permittivity. The principal indices are listed lowest first, and the birefringence is their spread.", "Tensors have x along a and y in the plane of a and b, and a Born tensor is that of the atom at its site's listed position, with a row for each direction of the field. An element's sites are numbered in the structure's order.", "The listed frequencies are harmonic, at Γ and transverse, with each degenerate set given once. Stability away from Γ wasn't calculated.", "The remaining notes are on the crystal's structure and ground state.", "The gap in r²SCAN is typically 20 to 30% too narrow, by our tests."], "structure": {"cell": {"a": 5.313, "b": 8.48, "c": 8.444, "alpha": 87.18, "beta": 80.7, "gamma": 86.42}, "sites": [["N", "2i", 0.2165, 0.3447, 0.1088], ["H", "2i", 0.1052, 0.8806, 0.5324], ["H", "2i", 0.0688, 0.2829, 0.0814], ["H", "2i", 0.1463, 0.4517, 0.1544], ["H", "2i", 0.3447, 0.3624, 0.0057], ["H", "2i", 0.3058, 0.282, 0.193], ["In", "2i", 0.2218, 0.8181, 0.21], ["B", "2i", 0.3934, 0.7244, 0.5675], ["P", "2i", 0.2819, 0.932, 0.8109], ["P", "2i", 0.301, 0.4165, 0.6892], ["O", "2i", 0.044, 0.985, 0.7348], ["O", "2i", 0.0499, 0.3603, 0.7791], ["O", "2i", 0.2294, 0.8128, 0.4662], ["O", "2i", 0.2018, 0.8233, 0.9593], ["O", "2i", 0.2478, 0.5955, 0.6542], ["O", "2i", 0.3688, 0.3327, 0.5273], ["O", "2i", 0.4288, 0.0683, 0.8481], ["O", "2i", 0.4643, 0.8296, 0.6846], ["O", "2i", 0.4819, 0.6083, 0.212]], "relaxed_in": "r²SCAN", "starting_structure": "a measured one from the Crystallography Open Database"}, "values": {"static_permittivity": 6.06, "electronic_permittivity": 2.59, "ionic_permittivity": 3.47, "refractive_index": 1.61, "principal_refractive_indices": [1.601, 1.612, 1.619], "birefringence": 0.018, "reflectance_below_the_gap": 0.055, "electronic_polarisability_Å3_per_formula_unit": 31.0, "static_permittivity_tensor": [[5.88, -0.14, 0.2], [-0.14, 6.2, -0.27], [0.2, -0.27, 6.11]], "electronic_permittivity_tensor": [[2.59, -0.03, -0.01], [-0.03, 2.59, 0], [-0.01, 0, 2.6]], "born_charges_e": [{"site": "N", "mean": -0.72, "tensor": [[-0.79, 0.04, -0.08], [-0.03, -0.7, -0.06], [0.02, -0.04, -0.67]]}, {"site": "H1", "mean": 0.55, "tensor": [[0.39, -0.03, 0.04], [-0.06, 0.55, 0.23], [-0.06, 0.29, 0.72]]}, {"site": "H2", "mean": 0.55, "tensor": [[0.82, 0.36, 0.08], [0.4, 0.51, 0.09], [0.06, 0.05, 0.32]]}, {"site": "H3", "mean": 0.53, "tensor": [[0.45, -0.21, -0.11], [-0.18, 0.79, 0.23], [-0.1, 0.27, 0.35]]}, {"site": "H4", "mean": 0.49, "tensor": [[0.33, 0.02, -0.13], [0, 0.28, 0], [-0.19, -0.05, 0.85]]}, {"site": "H5", "mean": 0.5, "tensor": [[0.63, -0.22, 0.29], [-0.19, 0.43, -0.16], [0.23, -0.15, 0.44]]}, {"site": "In", "mean": 3.45, "tensor": [[3.78, -0.12, 0], [0.09, 3.24, -0.27], [0.14, -0.28, 3.33]]}, {"site": "B", "mean": 2.65, "tensor": [[2.04, -0.24, -0.08], [0.15, 2.99, 0.01], [-0.11, 0.23, 2.91]]}, {"site": "P1", "mean": 3.5, "tensor": [[3.45, 0.43, 0.31], [-0.25, 3.55, 0.18], [-0.28, -0.29, 3.52]]}, {"site": "P2", "mean": 3.55, "tensor": [[3.62, 0.03, -0.49], [-0.26, 3.57, -0.48], [-0.02, -0.13, 3.47]]}, {"site": "O1", "mean": -1.72, "tensor": [[-2.15, 0.57, -0.37], [0.68, -1.58, -0.01], [-0.31, 0, -1.43]]}, {"site": "O2", "mean": -1.72, "tensor": [[-2.3, -0.47, 0.58], [-0.47, -1.6, 0.22], [0.53, 0.14, -1.28]]}, {"site": "O3", "mean": -1.41, "tensor": [[-1.19, 0.33, -0.36], [0.38, -1.23, 0.18], [-0.33, 0.07, -1.8]]}, {"site": "O4", "mean": -1.76, "tensor": [[-1.35, -0.27, 0], [-0.25, -1.45, 0.38], [0.09, 0.64, -2.47]]}, {"site": "O5", "mean": -1.73, "tensor": [[-1.09, -0.15, 0.24], [-0.2, -2.8, 0.69], [0.25, 0.55, -1.29]]}, {"site": "O6", "mean": -1.62, "tensor": [[-1.32, 0.32, 0.6], [0.28, -1.33, -0.5], [0.59, -0.66, -2.2]]}, {"site": "O7", "mean": -1.64, "tensor": [[-1.97, -0.88, -0.09], [-0.77, -1.86, -0.06], [0, 0.03, -1.08]]}, {"site": "O8", "mean": -1.78, "tensor": [[-1.33, 0.19, -0.07], [0.21, -1.94, -0.91], [-0.03, -0.84, -2.08]]}, {"site": "O9", "mean": -1.68, "tensor": [[-2.02, 0.32, -0.34], [0.47, -1.41, 0.24], [-0.47, 0.16, -1.61]]}], "infrared_active_frequencies_cm-1": [111, 138, 151, 153, 176, 180, 188, 205, 210, 226, 244, 277, 299, 304, 339, 351, 372, 397, 406, 423, 427, 435, 456, 495, 518, 530, 537, 560, 592, 615, 632, 704, 847, 880, 955, 991, 1022, 1029, 1061, 1088, 1123, 1145, 1179, 1272, 1458, 1493, 1501, 1742, 1749, 3196, 3288, 3324, 3343, 3612], "permittivity_that_each_adds": [0.09, 0.03, 0.13, 0.11, 0.23, 0.23, 0.1, 0.17, 0.08, 0.22, 0.41, 0.15, 0.04, 0.11, 0.03, 0.04, 0.01, 0.04, 0.03, 0.0, 0.01, 0.0, 0.03, 0.06, 0.13, 0.06, 0.01, 0.06, 0.06, 0.01, 0.01, 0.01, 0.05, 0.02, 0.16, 0.09, 0.02, 0.13, 0.03, 0.13, 0.01, 0.03, 0.02, 0.03, 0.01, 0.01, 0.0, 0.0, 0.0, 0.01, 0.0, 0.01, 0.01, 0.0], "other_optical_frequencies_cm-1": [61, 86, 97, 123, 135, 140, 159, 178, 191, 200, 204, 212, 221, 242, 256, 285, 320, 335, 359, 369, 404, 409, 422, 432, 444, 457, 471, 502, 518, 548, 566, 598, 615, 637, 684, 863, 916, 953, 993, 1023, 1033, 1037, 1070, 1116, 1135, 1158, 1279, 1464, 1501, 1514, 1733, 1753, 3200, 3286, 3317, 3338, 3611], "highest_polar_longitudinal_frequency_cm-1": 3623}, "ground_state": {"method": "r²SCAN", "program": "dft", "energy_above_hull_meV_per_atom": 0, "magnetic_order": "none"}, "notes_on_the_results": {"notes": ["Of the 3.47 that the ions add to the mean permittivity, 0.41 comes from the vibration at 244 cm⁻¹ (kinetic energy 49% O, 18% N, 16% In and 11% P). The lowest vibration that adds 0.1 or more is at 151 cm⁻¹ (56% O, 21% In and 13% N), and adds 0.13. The polar vibrations' mean frequency, weighted by what each adds and taken over inverse squares, is 250 cm⁻¹. That leaves out those under 138 cm⁻¹, which together add only 0.09.", "The lowest optical vibration's kinetic energy is 49% O, 29% In and 16% P, and the highest one's 94% H.", "The structure's symmetry forbids piezoelectricity."], "on_the_method": {"known_error": "In our tests against measurements, in r²SCAN, electronic permittivities of main-group and closed-shell compounds were typically 4% too high (65 crystals), and static ones under 20 were 4% off (85, mostly measured at room temperature), but no tested crystal was molecular or hydrogen-bonded."}}, "run_times": {"this_property": ["r²SCAN DFPT Γ-point phonons, permittivity and Born charges with their ground state (38 atoms, 32 k-points, further k-points of its own for the field's response): 2.3 min on 16 vCPUs (Intel Xeon)."]}}